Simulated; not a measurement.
{"formula": "Mg2ScCr3Se8", "space_group": "R-3m", "property": "band gap and magnetic moments under pressure", "method": {"name": "r²SCAN, from cells of slightly less and more volume with the shape and atoms relaxed, at 0 K", "program": "dft", "known_error": "In our tests of r²SCAN on nine mostly stiff crystals without moments, the gap's dE/d ln V was on average 1.0 eV from the measured one and its dE/dP 7 meV per GPa, though a soft crystal's error per GPa can be many times that, and those tests say nothing of a magnet's slopes."}, "notes": ["The remaining notes are on the crystal's structure and ground state.", "r²SCAN can choose the wrong magnetic order, or give one to a crystal that really has none."], "caution": "Some of these results are doubtful; see the notes after them.", "structure": {"cell": {"a": 7.665, "c": 18.763}, "sites": [["Mg", "6c", 0, 0, 0.3758], ["Sc", "3a", 0, 0, 0], ["Cr", "9d", 0.5, 0, 0.5], ["Se", "6c", 0, 0, 0.2376], ["Se", "18h", 0.155, 0.845, 0.0915]], "relaxed_in": "r²SCAN", "starting_structure": "a calculated one, made by putting other elements into a structure from the Materials Project or the Crystallography Open Database and relaxing it with the learned potential PET-OMat"}, "values": {"gap_slope_with_pressure_meV_per_GPa": 12.2, "gap_slope_with_log_volume_eV": -0.83, "least_direct_gap_slope_with_log_volume_eV": -1.34, "log_moment_slope_with_log_volume": 0.44, "hydrostatic_bulk_modulus_GPa": 68.1}, "ground_state": {"method": "r²SCAN", "program": "dft", "energy_above_hull_meV_per_atom": 21, "band_gap_eV": 1.35, "magnetic_order": "antiferromagnetic"}, "notes_on_the_results": {"notes": ["With 2% less and more volume (steps of 0.02 in ln V), and the shape and atoms relaxed, in the same magnetic order, the pressure changes by +1.42 and −1.30 GPa, which is a bulk modulus of 68.1 GPa. Each 1% of volume changes a by 0.33% and c by 0.33%.", "The r²SCAN gap changes by +15 meV when squeezed and by −18 meV when stretched, so dE/d ln V is −0.83 eV and dE/dP is 12.2 meV per GPa.", "The least direct gap changes by +26 meV when squeezed and by −28 meV when stretched, so its dE/d ln V is −1.34 eV and its dE/dP is 19.7 meV per GPa.", "The integral of the spin density's size, which is 0.78 μB per atom, changes by −0.87% when squeezed and by +0.90% when stretched, so d ln m/d ln V is 0.44.", "A slope of under 1 eV in the volume is within the method's error, so even its sign is unsure.", "The remaining notes are on the crystal's structure and ground state.", "Without a U, the gap in r²SCAN of a compound with moments on an open d shell can be several times too narrow."]}, "run_times": {"this_property": ["r²SCAN relaxation in a fixed cell, 5 runs (28 atoms, 64 k-points, spin-polarised): from 24 s (1 step) to 55 s (4 steps) on 16 vCPUs (AMD EPYC), summing to 3.6 min.", "r²SCAN single point with band energies, 3 runs (28 atoms, 64 k-points, bands at 10 k-points, spin-polarised): 24 to 28 s each on 16 vCPUs (AMD EPYC), summing to 78 s.", "Together these used 79 vCPU-minutes."]}}